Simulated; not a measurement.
{"formula": "BaLaTcN4", "space_group": "P2_1/m", "property": "band gap", "method": {"name": "HSE06, without phonons or spin–orbit coupling, but for the values that name the coupling", "program": "dft", "known_error": "In our tests on 150 semiconductors to which it gave 1 to 4 eV, HSE06 missed the measured gap by 0.3 eV on average, and was up to about 1 eV too narrow in ionic ones."}, "notes": ["HSE06's band edges were sought on its k-mesh, at points where the ground state's bands lie at or near their edges, and where its own levels pointed to a narrower gap. So a place that symmetry doesn't fix is usually taken from those bands, and is only rough.", "Coordinates of k are in the reciprocal axes of the conventional cell."], "values": {"band_gap_eV": 2.84, "gap_type": "indirect", "valence_top_at": "zone-boundary point k = (0.5, 0, 0)", "conduction_bottom_at": "near k = (0.11, 0, −0.01)", "least_direct_gap_eV": 2.88, "least_direct_gap_at": "near k = (0.27, 0, −0.02)", "band_gap_with_spin_orbit_eV": 2.84}, "structure": {"cell": {"a": 6.176, "b": 5.883, "c": 7.469, "beta": 106.98}, "sites": [["Ba", "2e", 0.2155, 0.25, 0.4274], ["La", "2e", 0.28, 0.25, 0.9472], ["Tc", "2e", 0.7402, 0.25, 0.8202], ["N", "2e", 0.9195, 0.25, 0.0549], ["N", "2e", 0.9245, 0.25, 0.6717], ["N", "4f", 0.4469, 0.5076, 0.2158]], "relaxed_in": "r²SCAN", "starting_structure": "a calculated one from the Alexandria database"}, "ground_state": {"method": "r²SCAN", "program": "dft", "energy_above_hull_meV_per_atom": 0, "band_gap_eV": 2.17, "magnetic_order": "none"}, "notes_on_the_results": {"notes": ["Spin–orbit coupling doesn't change the gap in r²SCAN on this structure, and so is taken not to change HSE06's."]}, "run_times": {"this_property": ["HSE06 single point with band energies (14 atoms, 40 k-points, bands at 8 k-points): 27 s on 16 vCPUs (Intel Xeon).", "r²SCAN+SOC single point with band energies (14 atoms, 36 k-points, with a search for the band edges over many further k-points): 16 s on 16 vCPUs (Intel Xeon).", "Together these used 11 vCPU-minutes.", "Of these, the runs added for a study of the band edges with spin–orbit coupling (methods run: r²SCAN+SOC) used 4.3 vCPU-minutes.", "A calculation may also rest on runs that weren't added for it."]}}